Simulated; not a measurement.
{"material": "amorphous In₉₁Mg₉ oxide", "nominal_atomic_percent": {"In": 37.07, "Mg": 3.67, "O": 59.27}, "how_its_cells_were_made": "The learned potential PET-MAD-S 1.6 cooled 6 melts of about 102 atoms (starting temperature 3000 to 3400 K) at 67 to 220 K/ps, with its pressure corrected to DFT's, to 45% of their starting temperature, and then to 300 K in a few ps. VASP, in r²SCAN+rVV10 without spin, then relaxed each glass's atoms and volume at 0 K. Springs kept the hot anions from pairing. So fast a quench leaves more disorder than a real glass has, and the composition may really crystallise or unmix.", "cell": "Number 3 of 6. One cell's values scatter about the glass's.", "atoms_in_the_cell": {"In": 38, "Mg": 3, "O": 60}, "structure": {"method": "A learned potential's quench, last relaxed in r²SCAN+rVV10 by our DFT code.", "cubic_cell_side_angstrom": 11.01, "positions_angstrom": {"In": [[3.67, 2.74, 7.22], [8.11, 5.76, 9.8], [0.24, 0.86, 3.85], [0.12, 4.19, 9.91], [1.66, 4.17, 4.22], [0.64, 2.5, 6.9], [3.64, 1.52, 2.1], [8.03, 8.42, 8.19], [8.99, 3.61, 4.39], [1.83, 8.37, 9.19], [4.8, 8.01, 8.38], [8.03, 6.63, 4.33], [5.9, 1.57, 5.3], [11.01, 9.11, 5.75], [5.66, 0.33, 8.34], [8.31, 4.65, 1.67], [8.44, 0.17, 5.84], [0.96, 10.06, 1.01], [6.15, 9.48, 2.77], [7.28, 1.67, 2.37], [2.21, 1.71, 10.01], [2.71, 4.42, 1.03], [0.19, 6.83, 0.89], [5.66, 8.77, 5.63], [6.3, 5.12, 6.93], [2.64, 6.74, 6.09], [5.59, 3.18, 10.38], [8.59, 2.85, 8.0], [10.19, 1.77, 0.6], [10.25, 10.65, 8.68], [10.24, 5.83, 6.82], [5.35, 6.66, 0.29], [2.7, 10.5, 7.05], [2.84, 9.81, 3.67], [3.02, 5.5, 9.08], [4.19, 9.85, 0.18], [4.96, 4.33, 3.66], [3.07, 7.02, 2.95]], "Mg": [[7.26, 10.02, 0.01], [9.25, 9.58, 2.72], [0.07, 6.78, 3.83]], "O": [[1.62, 6.7, 7.94], [2.58, 8.74, 1.77], [7.07, 4.21, 8.74], [4.53, 10.69, 2.33], [5.28, 3.57, 5.88], [10.44, 0.15, 1.94], [7.02, 4.8, 3.58], [9.18, 2.77, 2.24], [9.54, 5.43, 3.37], [6.77, 6.99, 6.01], [6.23, 9.42, 7.59], [7.91, 1.8, 4.5], [10.55, 4.03, 7.88], [9.86, 7.36, 5.38], [3.02, 3.41, 2.88], [2.3, 2.95, 5.77], [1.56, 5.62, 10.69], [9.24, 9.63, 7.0], [6.89, 3.11, 0.91], [2.64, 0.14, 0.28], [6.54, 10.5, 4.84], [0.23, 0.48, 10.26], [1.98, 1.22, 7.96], [0.81, 5.56, 5.46], [7.19, 1.35, 7.2], [2.17, 3.61, 8.76], [9.81, 5.39, 0.12], [1.96, 0.52, 2.82], [4.55, 8.45, 3.86], [9.87, 10.43, 4.47], [10.93, 2.75, 4.68], [3.72, 8.57, 6.55], [6.57, 7.18, 9.2], [4.41, 0.7, 6.54], [1.68, 8.0, 4.53], [1.35, 5.74, 2.49], [5.83, 8.67, 0.76], [10.63, 8.18, 2.35], [3.48, 5.61, 4.54], [0.46, 8.53, 10.66], [3.65, 7.49, 10.09], [4.55, 4.96, 10.36], [0.84, 9.51, 7.71], [3.57, 9.81, 8.94], [8.44, 4.49, 6.26], [5.4, 2.19, 3.31], [9.37, 2.81, 9.99], [0.98, 2.94, 0.39], [3.73, 2.64, 0.35], [7.28, 6.06, 0.64], [7.68, 10.72, 1.82], [7.76, 8.35, 3.31], [4.78, 2.19, 8.81], [8.61, 9.79, 9.69], [4.34, 5.71, 1.92], [5.8, 0.08, 10.38], [4.37, 6.0, 7.47], [9.29, 6.75, 8.4], [9.94, 1.3, 7.22], [1.56, 10.63, 5.26]]}}, "density": {"method": "The volume that VASP's r²SCAN+rVV10 gave after the learned potential's quench.", "known_error": "It was 4% from the measured density (root mean square) in 45 oxide glasses and dense films.", "g_per_cm3": 6.71}, "thermal_conductivity": {"method": "Calculated by the harmonic theory of Allen and Feldman, in r²SCAN+rVV10 without spin, by our plane-wave PAW DFT code. That relaxed the cell's atoms again at its volume, to 0.003 eV/Å, and found its force constants by perturbation theory, at 500 eV and Γ. They were interpolated to 4×4×4 wavevectors, with the long-ranged forces of the Born charges. A mode's diffusivity sums its couplings to the others by the heat flux, and we gave that sum's delta function a Gaussian's standard deviation of 1 meV, which is four spacings of the lower half of the modes. The modes have Bose–Einstein statistics, and the structure is frozen at every temperature. Anharmonicity, the long free paths of sound waves, any electrons' heat and a film's interfaces are left out.", "known_error": "It usually reads low, and it failed its check on films. For about 55 bulk oxide glasses at room temperature, it gave a median 0.8 of the measured value, and 0.65 to 1.1 for eight in ten. About a quarter of those were measured as diffusivities, which we multiplied by our own heat capacities. For 19 oxide and nitride films the median was 0.8 too, but that range was 0.5 to 1.6, and it predicted the changes between one laboratory's films no better than assuming none. In–Zn and In–Ga–Zn oxides read 0.45 to 0.75, and no oxide of Hf or Zr could be checked. Other temperatures are nearly unchecked, and the cold values can be much lower still, as Si₃N₄'s was at 100 K.", "cautions": ["Some of these results are doubtful; see the notes after them."], "at_300_k_w_per_m_k": 0.796, "along_x_y_and_z_at_300_k_w_per_m_k": [0.778, 0.821, 0.788], "by_temperature_w_per_m_k": {"100 K": 0.443, "150 K": 0.586, "200 K": 0.685, "250 K": 0.751, "300 K": 0.796, "400 K": 0.849, "500 K": 0.877, "600 K": 0.893}, "notes_on_the_results": {"cautions": ["In this cell, the Bragg reflections are near or over our limit for a glass, so there may be some crystalline order."]}}, "dielectric_response": {"method": "Perturbation theory in r²SCAN+rVV10 by our DFT code, on a shifted 2×2×2 mesh, with the ions' part from the harmonic modes at Γ. One soft mode can dominate that part in a cell.", "known_error": "These weren't themselves checked against measurements. In 356 oxide cells both constants were a median 2% above those of a method in VASP, whose static constant erred by about 25% against measured oxides. That one was 1.6 to 1.8 times too high for five of nine films with much La or Zr, and only 0.4 to 0.6 of the four highest measured constants, those of Nb₂O₅, SrTa₂O₆, LaLuO₃ and a bismuth borate.", "electronic_dielectric_constant": 4.44, "static_dielectric_constant": 16.7, "mean_born_charges_e": {"In": 3.24, "Mg": 2.07, "O": -2.15}}, "notes_on_the_results": {"remarks": ["3 of the 6 melts showed Bragg peaks at first, and ended amorphous only when cooled again, faster."]}, "run_times": ["r²SCAN+rVV10 relaxation, perturbation theory with a field and Allen–Feldman sums in our DFT code (101 atoms): 980 s on 16 vCPUs (AMD EPYC)."]}